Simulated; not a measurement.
{"formula": "Cs2HgI4", "space_group": "P2_1/m", "property": "large polarons", "method": {"name": "r²SCAN+rVV10, by Fröhlich's model and Feynman's solution of it, from the band masses, the Born charges and the vibrations at Γ, with the response to a field in r²SCAN", "program": "dft", "known_error": "In our tests on six simple semiconductors and halides, the electrons' coupling lay within 20% of the value that follows from measurements in five (listed by Devreese, arXiv:cond-mat/0004497) and was half of it in CuCl (whose measured phonon we took from memory), and holes, edges of d or f bands and compounds of Pb, Bi or Po weren't tested."}, "notes": ["Spin–orbit coupling is left out. Where an edge is made of the levels of Hg or I, other than s levels, it can change that carrier's mass severalfold, and the other values change with the mass.", "Masses are in electron masses, at the polar phonons' energy from each band edge, and α is the Fröhlich coupling. The model leaves out short-range forces, which can trap a carrier whatever its α.", "Here k is in the reciprocal vectors of the cell that is given.", "The remaining notes are on the crystal's structure and ground state.", "A measured crystal that otherwise matches it is reported with a distortion to a lower symmetry, which the calculated one lacks.", "The gap of a halide in r²SCAN+rVV10 is typically 25 to 35% too narrow, by our tests.", "With spin–orbit coupling a gap in r²SCAN+rVV10 is usually too narrow, so it needn't be nearer the real one than the gap without."], "caution": "Some of these results are doubtful; see the notes after them.", "values": {"electron_frohlich_coupling": null, "electron_polaron_binding_meV": null, "electron_polaron_mass_m_e": null, "hole_frohlich_coupling": null, "hole_polaron_binding_meV": null, "hole_polaron_mass_m_e": null, "mean_longitudinal_polar_phonon_meV": null}, "structure": {"cell": {"a": 7.735, "b": 8.29, "c": 11.008, "beta": 110.67}, "sites": [["Cs", "2e", 0.1935, 0.25, 0.0357], ["Cs", "2e", 0.2991, 0.25, 0.5915], ["Hg", "2e", 0.8126, 0.25, 0.222], ["I", "2e", 0.5779, 0.25, 0.3635], ["I", "2e", 0.6376, 0.25, 0.9469], ["I", "4f", 0.0514, 0.5169, 0.2863]], "relaxed_in": "r²SCAN+rVV10", "starting_structure": "a calculated one from the Materials Project"}, "ground_state": {"method": "r²SCAN+rVV10", "program": "dft", "energy_above_hull_meV_per_atom": 0, "magnetic_order": "none"}, "notes_on_the_results": {"notes": ["A polar vibration is so soft that the coupling depends on small errors in the forces. The lowest polar one lies at 14 cm⁻¹, and its kinetic energy is 68% I and 29% Cs. Adding (2.5 meV)² to the square of each vibration's energy changes the coupling by more than our limit of 8%.", "ε∞ is 3.58 and ε₀ is too large to be sure of, and 1/ε∞ − 1/ε₀, as a mean over directions, is 0.165. The longitudinal polar modes that screen most lie between 2 and 17 meV. One mean stands for them only roughly. Of all this, only ε∞ counts as a value.", "Electrons, at Γ: the conductivity mass is 0.47, and α uses ⟨√m⟩² = 0.50. Summed over the polar modes, α is 5.34, and with a mean phonon of 7 meV the length √(ħ/2mω) is 32.7 Å. The polaron is bound by 41.3 meV, and its mass is 3.6. With the band's anisotropy, the coupling is taken to add to the polaron's mass as α = 6.15 would in a round band. By direction and band, the masses run from about 0.30 to 0.93 or more, so one mass stands for them only roughly. The polaron's mass is unsure, since at so strong a coupling it rises steeply with any error in α, and the carrier may trap itself. Another valley at the zone-boundary point k = (0.5, 0, 0), 0.14 eV further from the gap, is left out. None of these numbers for the electrons counts as a value, since they rest on that soft vibration.", "Holes, at Γ: the conductivity mass is 0.62, and α uses ⟨√m⟩² = 1.1. Summed over the polar modes, α is 7.13, and with a mean phonon of 8 meV the length √(ħ/2mω) is 21.3 Å. The polaron is bound by 63.8 meV, and its mass is 300. With the band's anisotropy, the coupling is taken to add to the polaron's mass as α = 13.48 would in a round band. By direction and band, the masses run from about 0.22 to 5.0 or more, so one mass stands for them only roughly. The polaron's binding and mass are unsure, since so strongly coupled a carrier may well trap itself and hop, which a large polaron's model doesn't describe. None of these numbers for the holes counts as a value, since they rest on that soft vibration.", "The lowest vibration at Γ, at 14 cm⁻¹, is too near zero to tell whether the crystal would distort."]}, "run_times": {"this_property": ["r²SCAN+rVV10 finite-difference Γ-point phonons with their ground state (14 atoms, 24 k-points): 5.2 min on 16 vCPUs (Intel Xeon).", "r²SCAN DFPT permittivity and Born charges with their ground state (14 atoms, 24 k-points, further k-points of its own for the field's response): 2.2 min on 16 vCPUs (Intel Xeon).", "r²SCAN+rVV10 single point with band energies (14 atoms, 18 k-points, bands at 105 k-points): 52 s on 16 vCPUs (Intel Xeon).", "r²SCAN+rVV10 single point with band energies, 3 runs (14 atoms, 18 k-points, bands at 5 k-points): 26 to 31 s each on 4 vCPUs (Intel Xeon), summing to 87 s.", "Together these used 2.3 vCPU-hours."]}}